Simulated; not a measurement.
{"formula": "V3OF11", "space_group": "Pc", "property": "electric field gradients and quadrupole couplings", "method": {"name": "r²SCAN+U+rVV10 (U = 1 eV on V)", "program": "dft", "known_error": "In our tests on 74 crystals, none a known magnet or with a U, 83 quadrupole couplings lay typically 10% from the measured ones, but small ones can be far off, and in four salts with nearly degenerate d orbitals Fe's Mössbauer splittings were mostly 1.6 to 3 times too large."}, "notes": ["The gradients are for atoms at rest. Vzz is the tensor's principal value of largest size. A coupling is the size of eQVzz/h, for the isotope's tabulated quadrupole moment Q (Stone, IAEA, INDC(NDS)-0833, 2021). A site's number counts its element's sites in the structure's order.", "The gradients are those of the magnetic state, whose order, uneven filling of the orbitals or slight distortion can give a site a gradient or an asymmetry that the structure's symmetry forbids. Where it makes a site's atoms differ, the largest is given. An NQR line leaves out the hyperfine field of that order, which would split it.", "The remaining notes are on the crystal's structure and ground state.", "In our tests on five chlorides and bromides, the gap in r²SCAN with a U was up to 1.5 eV too narrow. We have tested no fluoride, whose gap may be several eV too narrow.", "r²SCAN+U+rVV10 can choose the wrong magnetic order, or give one to a crystal that really has none.", "A U can give moments to a compound with one d electron that really has none, as it does the metal SrVO₃, and VO₂, whose ions really pair."], "caution": "The crystal's structure or ground state is in some doubt; see the notes after the results.", "values": {"sites": {"V1": {"Vzz_1e21_V_per_m2": -7.43, "asymmetry": 0.78, "Vzz_axis": "towards a neighbouring F", "isotope": "51V", "quadrupole_coupling_size_MHz": 9.35, "highest_NQR_line_MHz": 1.87}, "V2": {"Vzz_1e21_V_per_m2": -4.01, "asymmetry": 0.06, "Vzz_axis": "towards a neighbouring F", "isotope": "51V", "quadrupole_coupling_size_MHz": 5.04, "highest_NQR_line_MHz": 1.08}, "V3": {"Vzz_1e21_V_per_m2": -3.99, "asymmetry": 0.06, "Vzz_axis": "towards a neighbouring F", "isotope": "51V", "quadrupole_coupling_size_MHz": 5.02, "highest_NQR_line_MHz": 1.07}, "O": {"Vzz_1e21_V_per_m2": -3.97, "asymmetry": 0.17, "isotope": "17O", "quadrupole_coupling_size_MHz": 2.46, "highest_NQR_line_MHz": 0.733}, "F1": {"Vzz_1e21_V_per_m2": 8.2, "asymmetry": 0.56}, "F2": {"Vzz_1e21_V_per_m2": 2.6, "asymmetry": 0.16}, "F3": {"Vzz_1e21_V_per_m2": 12.3, "asymmetry": 0.24}, "F4": {"Vzz_1e21_V_per_m2": 12.4, "asymmetry": 0.24}, "F5": {"Vzz_1e21_V_per_m2": 2.54, "asymmetry": 0.13}, "F6": {"Vzz_1e21_V_per_m2": 2.59, "asymmetry": 0.13}, "F7": {"Vzz_1e21_V_per_m2": 12.3, "asymmetry": 0.23}, "F8": {"Vzz_1e21_V_per_m2": 12.4, "asymmetry": 0.24}, "F9": {"Vzz_1e21_V_per_m2": 2.51, "asymmetry": 0.1}, "F10": {"Vzz_1e21_V_per_m2": 7.82, "asymmetry": 0.38}, "F11": {"Vzz_1e21_V_per_m2": 9.84, "asymmetry": 0.19}}}, "structure": {"cell": {"a": 13.87, "b": 4.945, "c": 5.35, "beta": 98.39}, "sites": [["V", "2a", 0, 0.2336, 0], ["V", "2a", 0.3307, 0.2502, 0.5925], ["V", "2a", 0.6643, 0.25, 0.2593], ["O", "2a", 0.0308, 0.0612, 0.2543], ["F", "2a", 0.1101, 0.3669, 0.9379], ["F", "2a", 0.2131, 0.1273, 0.5716], ["F", "2a", 0.2955, 0.4397, 0.2774], ["F", "2a", 0.3654, 0.0604, 0.9069], ["F", "2a", 0.448, 0.3742, 0.6117], ["F", "2a", 0.5467, 0.1265, 0.2379], ["F", "2a", 0.6296, 0.4397, 0.944], ["F", "2a", 0.699, 0.0607, 0.5737], ["F", "2a", 0.7818, 0.372, 0.2781], ["F", "2a", 0.8819, 0.1265, 0.8973], ["F", "2a", 0.9608, 0.4548, 0.6182]], "relaxed_in": "r²SCAN+U+rVV10 (U = 1 eV on V)", "starting_structure": "a calculated one from the Materials Project"}, "ground_state": {"method": "r²SCAN+U+rVV10", "program": "dft", "energy_above_hull_meV_per_atom": 2, "magnetic_order": "antiferromagnetic"}, "notes_on_the_results": {"notes": ["By Löwdin's projections, V1's d orbitals hold 3.02 electrons, and dxy + dx²−y² − (dxz + dyz)/2 − dz² is +0.07, with z along the axis of Vzz; V2's d orbitals hold 2.93 electrons, and dxy + dx²−y² − (dxz + dyz)/2 − dz² is +0.47, with z along the axis of Vzz; V3's d orbitals hold 2.93 electrons, and dxy + dx²−y² − (dxz + dyz)/2 − dz² is +0.47, with z along the axis of Vzz. These counts move charge from anions to cations, so they compare only between sites with like neighbours, and to about 0.03 electron. A positive imbalance makes Vzz more positive, but uneven p orbitals, which aren't counted, often outweigh it.", "The remaining notes are on the crystal's structure and ground state.", "The electrons with a U may settle in several states, and this is the lowest that a search found in this cell."]}, "run_times": {"this_property": ["r²SCAN+U+rVV10 single point with electric field gradients (30 atoms, 112 k-points, spin-polarised): 2.0 min on 16 vCPUs (AMD EPYC).", "r²SCAN+U+rVV10 single point (30 atoms, 112 k-points, spin-polarised): 2.1 min on 16 vCPUs (AMD EPYC).", "Together these used 67 vCPU-minutes."]}}